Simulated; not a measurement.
{"formula": "InPO4", "space_group": "Cmcm", "property": "quasiparticle band gap", "method": {"name": "G₀W₀ from r²SCAN, without phonons or spin–orbit coupling, but for the values that name the coupling", "program": "dft", "known_error": "In our tests on 25 oxides such as SnO₂, CaO and LaAlO₃, G₀W₀ from r²SCAN missed 12 measured band gaps by 0.4 eV on average, either way, and lay 0.3 above 13 edges of absorption."}, "notes": ["For the gap with spin–orbit coupling, each band edge is moved as the coupling moves it in r²SCAN.", "Excitons absorb light below this gap: by some tens of meV in a covalent semiconductor, by up to several tenths of an eV in an oxide, and by 1 to 4 eV where molecular ions or separate groups, such as NO₂⁻ or VO₄³⁻, hold them.", "The DFT code gives the quasiparticle levels, and our own scripts extrapolate them in plane waves and k-points and interpolate them onto a denser mesh of k-points.", "Coordinates of k are in the reciprocal axes of the conventional cell."], "structure": {"cell": {"a": 5.334, "b": 8.029, "c": 6.813}, "sites": [["In", "4a", 0, 0, 0], ["P", "4c", 0, 0.3528, 0.25], ["O", "8f", 0, 0.2537, 0.0609], ["O", "8g", 0.239, 0.4666, 0.25]], "relaxed_in": "r²SCAN", "starting_structure": "a measured one from the Crystallography Open Database"}, "values": {"band_gap_eV": 5.64, "gap_type": "indirect", "valence_top_at": "zone-boundary point k = (0, 1, 0)", "conduction_bottom_at": "Γ", "least_direct_gap_eV": 5.94, "least_direct_gap_at": "Γ", "numerical_error_eV": 0.08, "quasiparticle_weight_at_valence_top": 0.8, "quasiparticle_weight_at_conduction_bottom": 0.86, "gap_between_the_same_states_in_r²SCAN_eV": 3.31, "gap_between_the_same_states_with_bare_exchange_eV": 13.3, "band_gap_with_spin_orbit_eV": 5.65, "least_direct_gap_with_spin_orbit_eV": 5.94}, "measured": ["Measured: band gap 4.5 eV (orthorhombic)."], "ground_state": {"method": "r²SCAN", "program": "dft", "energy_above_hull_meV_per_atom": 0, "band_gap_eV": 3.31, "magnetic_order": "none"}, "notes_on_the_results": {"notes": ["On 64 k-points, with the screening and the empty bands cut off at 100 eV, G₀W₀'s gap is an unconverged 5.14 eV. Extrapolating the mesh, from 32 and 64 points, changes that by −0.01 eV. Extrapolating the basis, by runs with harder PAW files and cutoffs of up to 260 eV on a coarser mesh, and by a remainder that is fitted to higher cutoffs in small cells, changes it by +0.51 eV. The numerical error is about ±0.08 eV, mostly from the basis.", "Spin–orbit coupling changes r²SCAN's gap by under 0.02 eV."]}, "run_times": {"this_property": ["G₀W₀@r²SCAN quasiparticle energies with their ground state, 5 runs (12 atoms): from 7 s (4 k-points, 373 bands, 100 eV screening cutoff) to 46 s (4 k-points, 1,439 bands, 260 eV screening cutoff) on 4 vCPUs (AMD EPYC), summing to 1.8 min.", "G₀W₀@r²SCAN quasiparticle energies with their ground state (12 atoms, 64 k-points, 373 bands, 100 eV screening cutoff): 16 s on 16 vCPUs (AMD EPYC).", "r²SCAN single point with band energies (12 atoms, 60 k-points, bands at 15 k-points): 8 s on 4 vCPUs (AMD EPYC).", "r²SCAN+SOC single point with band energies (12 atoms, 60 k-points, with a search for the band edges over many further k-points): 13 s on 16 vCPUs (AMD EPYC).", "Together these used 15 vCPU-minutes."]}}